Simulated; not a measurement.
{"material": "amorphous ZrO₂ on monolayer MoSe₂", "family": "amorphous insulators on monolayer channels", "design": {"channel": "MoSe2", "host": "Zr", "guest": null, "share": 0.3, "nitrogen": 0}, "what": "one periodic stack of amorphous ZrO₂ and monolayer MoSe₂, with two interfaces", "formula": "Mo12Zr39H8O82Se24", "method": "A stack is periodic, with one perfect trigonal prismatic sheet of 12 formula units between the two faces of a film of the insulator. The film was melted and quenched alone by the learned potential PET-MAD, with every mass set to 25 u, and four hydrogens on each face, which extra anions balance (two H₂O in an oxide). Restraints kept it within 21 Å, the anions apart, and each hydrogen on an anion near its face. That potential, with D3's dispersion, laid the sheet on the film and set the stack's height. Then r²SCAN+rVV10 relaxed its atoms for up to about eight steps at Γ, and r²SCAN at one other k-point lined up the sheet and the film's middle by the potentials at their atoms. The insulator's edges are medians over 6 cells of the glass alone, which PET-MAD quenched and r²SCAN relaxed. They are from PBE0 with 1/ε∞ of exact exchange, in one snapshot of PET-MAD's zero-point and 300 K vibrations. The sheet is cut from the 2H crystal, as r²SCAN+rVV10 relaxes that. Its edges are the free sheet's in HSE06, each moved as spin–orbit coupling moves r²SCAN's. The code is our DFT code, but for the crystal, the spin–orbit shifts and the glass's ε∞, which are VASP's.", "check_against_measurements": {"summary": "This method failed its check, against 20 barriers for holes by photoemission on MoS₂ and WS₂ of one or more layers. A change of insulator was 1.31 eV off (root mean square), where 0.5 was allowed and predicting no change gives 1.28. The values were 1.0 eV off, and the worst, one each of TiO₂ and ZnO, 2.5 eV. Three changes of channel on silica were 0.95 eV off, against 0.57. Six conduction edges by internal photoemission were from 0.4 eV too low to 1.4 eV too high. These figures are from before hydrogen was tethered to the anions in the melt. The channel's gap, which the barrier for electrons subtracts, is unchecked, as are the density, the permittivity and the bonds.", "properties": {}}, "caveats": ["The barriers rest on the dipoles of the film's faces, which the potential and the assumed amount of hydrogen set, and the standard errors leave that out. The potential feels no long-range field, and nothing keeps a film unpolarised. So a stack's barriers are for the film's middle, between faces whose own can differ by 2 eV. An insulator that is grown on a sheet may meet it quite differently, and its screening of the sheet's gap isn't included.", "A stack has a gap if r²SCAN gives it over 0.3 eV at its one k-point. The others are averaged in, and the mean is unsound if they are the majority.", "By our own rule, a cell is partly crystallised if its cations' strongest Bragg peak is over half a perfect crystal's. Glassy ones have 0.15 to 0.4 of it, and some lie between.", "The hybrid's gaps of these glasses can miss those of real films by about 2 eV either way. Silica's is 9.9 eV against a measured 8.9 (Afanas'ev and Stesmans, 2000).", "The quick quench leaves defects in some films, such as molecules of water, or silicon with under four anions."], "this_stack": {"electron_barrier_ev": 1.707, "hole_barrier_ev": 1.941, "r2scan_gap_at_one_k_point_ev": 1.992}, "mean_of_all_stacks": {"electron_barrier_ev": 1.47, "hole_barrier_ev": 2.178, "percent_with_a_gap": 100.0}, "partly_crystallised": false, "strongest_bragg_peak_of_the_cations": 0.346, "closest_pair_across_without_hydrogen": {"atoms": "Se–O", "angstrom": 3.03}, "hydrogens_on_no_anion": 0, "oxygens_with_two_or_more_hydrogens": 0, "quench_ps": 14.1, "structure_from_learned_potential": {"lattice_angstrom": [[11.46, 0.0, 0.0], [-5.73, 9.924, 0.0], [0.0, 0.0, 23.086]], "sites_fractional": [["Mo", 0.1676, 0.6621, 0.0598], ["Se", 0.8359, 0.3269, 0.9873], ["Se", 0.8338, 0.3266, 0.1303], ["Mo", 0.3343, 0.9926, 0.0587], ["Se", 0.0009, 0.6602, 0.9873], ["Se", 0.9997, 0.661, 0.1309], ["Mo", 0.1687, 0.1588, 0.0582], ["Se", 0.8339, 0.8253, 0.9866], ["Se", 0.8339, 0.8264, 0.1304], ["Mo", 0.3345, 0.4938, 0.0589], ["Se", 0.0016, 0.1602, 0.9869], ["Se", 0.0012, 0.1559, 0.1288], ["Mo", 0.5012, 0.8271, 0.0587], ["Se", 0.1667, 0.496, 0.989], ["Se", 0.1686, 0.4947, 0.1304], ["Mo", 0.5029, 0.3262, 0.0586], ["Se", 0.1677, 0.9923, 0.9865], ["Se", 0.1682, 0.9934, 0.1303], ["Mo", 0.668, 0.66, 0.0588], ["Se", 0.3369, 0.3267, 0.9882], ["Se", 0.3353, 0.3264, 0.1299], ["Mo", 0.8333, 0.9913, 0.058], ["Se", 0.5006, 0.6595, 0.9869], ["Se", 0.5008, 0.6601, 0.1301], ["Mo", 0.6684, 0.1588, 0.0585], ["Se", 0.334, 0.8264, 0.987], ["Se", 0.3354, 0.8281, 0.131], ["Mo", 0.8347, 0.4937, 0.059], ["Se", 0.5016, 0.1575, 0.9869], ["Se", 0.5016, 0.1595, 0.1304], ["Mo", 0.0007, 0.827, 0.0587], ["Se", 0.6688, 0.4934, 0.9875], ["Se", 0.6675, 0.4932, 0.1306], ["Mo", 0.0013, 0.3266, 0.0592], ["Se", 0.6671, 0.9921, 0.9865], ["Se", 0.6681, 0.9928, 0.1303], ["O", 0.523, 0.1401, 0.4978], ["Zr", 0.5286, 0.0723, 0.415], ["O", 0.8809, 0.5873, 0.7918], ["O", 0.6601, 0.2854, 0.418], ["Zr", 0.8463, 0.8683, 0.5592], ["O", 0.5752, 0.6672, 0.7677], ["Zr", 0.0875, 0.8944, 0.6839], ["O", 0.7054, 0.0292, 0.4593], ["O", 0.4274, 0.8977, 0.5748], ["O", 0.9457, 0.23, 0.6905], ["Zr", 0.1407, 0.369, 0.8059], ["O", 0.3803, 0.4674, 0.5448], ["Zr", 0.7916, 0.0336, 0.3705], ["O", 0.8362, 0.4654, 0.5787], ["O", 0.0958, 0.7467, 0.4218], ["O", 0.9612, 0.172, 0.4281], ["O", 0.455, 0.8564, 0.4213], ["O", 0.6091, 0.1715, 0.7673], ["O", 0.7252, 0.1915, 0.5657], ["Zr", 0.8611, 0.1571, 0.5152], ["O", 0.5038, 0.5115, 0.6424], ["O", 0.184, 0.8408, 0.6076], ["O", 0.1132, 0.8724, 0.3098], ["Zr", 0.6085, 0.6253, 0.3495], ["O", 0.1572, 0.3625, 0.4882], ["O", 0.1659, 0.1382, 0.3723], ["O", 0.8026, 0.524, 0.4616], ["O", 0.4481, 0.1467, 0.6058], ["O", 0.0229, 0.3119, 0.2408], ["O", 0.2028, 0.303, 0.6159], ["Zr", 0.0185, 0.6493, 0.5832], ["O", 0.8339, 0.8519, 0.8413], ["O", 0.0804, 0.352, 0.343], ["Zr", 0.2647, 0.7312, 0.4606], ["Zr", 0.0947, 0.2084, 0.3006], ["O", 0.3878, 0.2738, 0.6777], ["O", 0.3622, 0.093, 0.8302], ["Zr", 0.3121, 0.7785, 0.6594], ["O", 0.3377, 0.3057, 0.4416], ["O", 0.8166, 0.4231, 0.2868], ["O", 0.8024, 0.6564, 0.3695], ["O", 0.1376, 0.6042, 0.5285], ["O", 0.7372, 0.1188, 0.8488], ["O", 0.1301, 0.0978, 0.8325], ["Zr", 0.616, 0.9824, 0.6136], ["Zr", 0.3819, 0.292, 0.3526], ["O", 0.85, 0.3682, 0.7403], ["Zr", 0.1389, 0.1552, 0.4656], ["O", 0.2094, 0.3964, 0.8841], ["O", 0.6699, 0.3426, 0.6647], ["Zr", 0.6991, 0.3372, 0.5078], ["O", 0.9358, 0.8364, 0.7438], ["O", 0.6969, 0.138, 0.6734], ["O", 0.967, 0.1964, 0.8023], ["Zr", 0.0383, 0.3904, 0.4243], ["O", 0.5609, 0.8034, 0.6542], ["Zr", 0.7647, 0.4534, 0.3689], ["O", 0.6638, 0.0901, 0.3518], ["O", 0.3994, 0.4848, 0.361], ["O", 0.8058, 0.8304, 0.4743], ["Zr", 0.9088, 0.7278, 0.4488], ["O", 0.5831, 0.4252, 0.3404], ["Zr", 0.02, 0.1448, 0.6366], ["Zr", 0.7712, 0.6912, 0.7909], ["O", 0.2289, 0.565, 0.4171], ["O", 0.6761, 0.8338, 0.3744], ["O", 0.0899, 0.0883, 0.7179], ["O", 0.9857, 0.2997, 0.5832], ["O", 0.7613, 0.9712, 0.7477], ["O", 0.1255, 0.638, 0.2651], ["O", 0.6517, 0.5259, 0.8425], ["Zr", 0.3894, 0.3061, 0.5908], ["Zr", 0.9394, 0.0011, 0.787], ["O", 0.5643, 0.6224, 0.4414], ["O", 0.3893, 0.1046, 0.3699], ["O", 0.5875, 0.3997, 0.5586], ["O", 0.2897, 0.3607, 0.7654], ["O", 0.6577, 0.2973, 0.8643], ["O", 0.3489, 0.6939, 0.7278], ["O", 0.8197, 0.0301, 0.601], ["Zr", 0.9984, 0.4568, 0.2911], ["O", 0.8823, 0.3305, 0.4807], ["O", 0.6842, 0.5416, 0.7221], ["O", 0.9171, 0.6672, 0.6548], ["O", 0.2833, 0.2622, 0.2784], ["O", 0.6124, 0.6678, 0.2685], ["Zr", 0.5306, 0.0911, 0.8465], ["Zr", 0.5028, 0.1622, 0.6889], ["O", 0.9141, 0.0509, 0.3052], ["Zr", 0.7151, 0.5294, 0.6308], ["Zr", 0.596, 0.8135, 0.4594], ["O", 0.4706, 0.9547, 0.6862], ["O", 0.2642, 0.1432, 0.5354], ["O", 0.1096, 0.5164, 0.7907], ["Zr", 0.0147, 0.5734, 0.7374], ["O", 0.6381, 0.8482, 0.5469], ["O", 0.4968, 0.3146, 0.7669], ["O", 0.1544, 0.7621, 0.7144], ["Zr", 0.5337, 0.8189, 0.7499], ["Zr", 0.1901, 0.9508, 0.3874], ["O", 0.3157, 0.6178, 0.6154], ["O", 0.039, 0.5176, 0.6506], ["O", 0.406, 0.678, 0.5009], ["Zr", 0.6976, 0.388, 0.7903], ["Zr", 0.287, 0.1662, 0.7683], ["O", 0.5055, 0.9164, 0.8144], ["Zr", 0.3634, 0.4964, 0.4492], ["Zr", 0.506, 0.6614, 0.5859], ["Zr", 0.8484, 0.3215, 0.6389], ["O", 0.7075, 0.6901, 0.5927], ["Zr", 0.4794, 0.4713, 0.7268], ["Zr", 0.1835, 0.4503, 0.5713], ["O", 0.946, 0.749, 0.5369], ["O", 0.0029, 0.9526, 0.6216], ["O", 0.3062, 0.9375, 0.4606], ["Zr", 0.3479, 0.0148, 0.5437], ["Zr", 0.7908, 0.1612, 0.7567], ["O", 0.9622, 0.483, 0.3765], ["O", 0.0655, 0.954, 0.4466], ["O", 0.2855, 0.0308, 0.7128], ["O", 0.9979, 0.0914, 0.5313], ["H", 0.9758, 0.273, 0.2052], ["H", 0.5848, 0.683, 0.2315], ["H", 0.1356, 0.7249, 0.2751], ["H", 0.0182, 0.822, 0.3015], ["H", 0.2612, 0.3642, 0.9044], ["H", 0.6475, 0.4956, 0.8819], ["H", 0.8033, 0.1894, 0.8729], ["H", 0.1546, 0.0674, 0.8669]]}, "structure_after_r2scan": {"lattice_angstrom": [[11.46, 0.0, 0.0], [-5.73, 9.924, 0.0], [0.0, 0.0, 23.086]], "sites_fractional": [["Mo", 0.1481, 0.6143, 0.0534], ["Se", 0.8177, 0.2823, 0.9826], ["Se", 0.8142, 0.2795, 0.1258], ["Mo", 0.3147, 0.9457, 0.0525], ["Se", 0.9806, 0.6133, 0.9815], ["Se", 0.9822, 0.6143, 0.1261], ["Mo", 0.1497, 0.1135, 0.0531], ["Se", 0.8143, 0.7791, 0.9819], ["Se", 0.8157, 0.7808, 0.1265], ["Mo", 0.3156, 0.4471, 0.053], ["Se", 0.9819, 0.1139, 0.9816], ["Se", 0.9832, 0.1121, 0.1253], ["Mo", 0.4816, 0.7804, 0.0533], ["Se", 0.1472, 0.4469, 0.982], ["Se", 0.1512, 0.4497, 0.1252], ["Mo", 0.4821, 0.2799, 0.0531], ["Se", 0.1471, 0.9456, 0.9809], ["Se", 0.1498, 0.947, 0.1252], ["Mo", 0.6487, 0.6144, 0.0549], ["Se", 0.3158, 0.2803, 0.9812], ["Se", 0.316, 0.2804, 0.1252], ["Mo", 0.8152, 0.946, 0.0536], ["Se", 0.4834, 0.6145, 0.9818], ["Se", 0.4806, 0.6136, 0.1259], ["Mo", 0.6495, 0.1127, 0.0531], ["Se", 0.3147, 0.7788, 0.9807], ["Se", 0.315, 0.7808, 0.1253], ["Mo", 0.8156, 0.4476, 0.0544], ["Se", 0.4829, 0.1122, 0.9806], ["Se", 0.4816, 0.1124, 0.1246], ["Mo", 0.9813, 0.7801, 0.0537], ["Se", 0.6496, 0.4489, 0.9835], ["Se", 0.6474, 0.4459, 0.1265], ["Mo", 0.9829, 0.2808, 0.0544], ["Se", 0.6493, 0.9459, 0.9811], ["Se", 0.6485, 0.9463, 0.1255], ["O", 0.5263, 0.1488, 0.4997], ["Zr", 0.5336, 0.0812, 0.4173], ["O", 0.8863, 0.6014, 0.7916], ["O", 0.6633, 0.2944, 0.4199], ["Zr", 0.8508, 0.8774, 0.5606], ["O", 0.5879, 0.6921, 0.773], ["Zr", 0.0919, 0.9036, 0.6855], ["O", 0.7084, 0.0375, 0.4619], ["O", 0.4325, 0.9084, 0.5761], ["O", 0.9433, 0.2374, 0.6917], ["Zr", 0.1557, 0.3812, 0.8113], ["O", 0.3847, 0.475, 0.5464], ["Zr", 0.7965, 0.0419, 0.3737], ["O", 0.8394, 0.475, 0.5804], ["O", 0.0986, 0.7539, 0.4234], ["O", 0.9649, 0.181, 0.4309], ["O", 0.4575, 0.8646, 0.4232], ["O", 0.6036, 0.1988, 0.7675], ["O", 0.7293, 0.2011, 0.5679], ["Zr", 0.866, 0.1681, 0.517], ["O", 0.5059, 0.5203, 0.6444], ["O", 0.1883, 0.8496, 0.6085], ["O", 0.1152, 0.8796, 0.3118], ["Zr", 0.6124, 0.6336, 0.3513], ["O", 0.162, 0.3716, 0.4895], ["O", 0.1708, 0.1459, 0.3741], ["O", 0.8057, 0.5328, 0.4626], ["O", 0.4489, 0.1587, 0.6058], ["O", 0.0144, 0.3031, 0.2407], ["O", 0.2089, 0.3102, 0.6184], ["Zr", 0.0207, 0.6576, 0.5849], ["O", 0.8549, 0.8795, 0.8441], ["O", 0.0828, 0.3556, 0.3434], ["Zr", 0.2666, 0.738, 0.4618], ["Zr", 0.0971, 0.2118, 0.301], ["O", 0.4119, 0.29, 0.685], ["O", 0.3584, 0.1123, 0.8274], ["Zr", 0.3133, 0.7822, 0.6609], ["O", 0.3422, 0.3147, 0.4428], ["O", 0.815, 0.4228, 0.2884], ["O", 0.8072, 0.6646, 0.3703], ["O", 0.1423, 0.6136, 0.5306], ["O", 0.733, 0.141, 0.8502], ["O", 0.1476, 0.1555, 0.8307], ["Zr", 0.6211, 0.9889, 0.6146], ["Zr", 0.386, 0.2997, 0.354], ["O", 0.8506, 0.3811, 0.7416], ["Zr", 0.1442, 0.1637, 0.4682], ["O", 0.2941, 0.4469, 0.8728], ["O", 0.6744, 0.3526, 0.6665], ["Zr", 0.703, 0.3476, 0.5098], ["O", 0.9444, 0.8555, 0.7461], ["O", 0.6957, 0.1448, 0.6758], ["O", 0.9672, 0.2169, 0.805], ["Zr", 0.0415, 0.3977, 0.4249], ["O", 0.5678, 0.812, 0.656], ["Zr", 0.7682, 0.4611, 0.3702], ["O", 0.6703, 0.0999, 0.3544], ["O", 0.4033, 0.4936, 0.3626], ["O", 0.8107, 0.8409, 0.4754], ["Zr", 0.9124, 0.7371, 0.45], ["O", 0.5871, 0.4348, 0.3416], ["Zr", 0.0226, 0.1546, 0.6388], ["Zr", 0.7834, 0.7142, 0.7945], ["O", 0.2312, 0.5721, 0.4184], ["O", 0.6764, 0.842, 0.376], ["O", 0.0959, 0.1032, 0.718], ["O", 0.991, 0.3089, 0.5851], ["O", 0.7676, 0.9895, 0.7516], ["O", 0.1222, 0.6351, 0.2642], ["O", 0.6793, 0.5625, 0.8512], ["Zr", 0.3962, 0.3169, 0.5954], ["Zr", 0.9496, 0.0258, 0.7884], ["O", 0.5696, 0.6311, 0.4426], ["O", 0.3938, 0.1123, 0.3716], ["O", 0.5907, 0.4089, 0.5611], ["O", 0.2758, 0.3794, 0.7511], ["O", 0.6495, 0.3157, 0.865], ["O", 0.3578, 0.7018, 0.7295], ["O", 0.8231, 0.0382, 0.6026], ["Zr", 0.9957, 0.4539, 0.2904], ["O", 0.8874, 0.341, 0.4823], ["O", 0.6855, 0.558, 0.7252], ["O", 0.9203, 0.6795, 0.6559], ["O", 0.287, 0.2686, 0.2801], ["O", 0.6154, 0.6847, 0.2705], ["Zr", 0.5251, 0.1127, 0.8474], ["Zr", 0.5079, 0.1617, 0.6865], ["O", 0.9178, 0.0531, 0.3095], ["Zr", 0.7179, 0.5397, 0.6351], ["Zr", 0.5985, 0.8216, 0.461], ["O", 0.4722, 0.9581, 0.6878], ["O", 0.2689, 0.1542, 0.5369], ["O", 0.1125, 0.5217, 0.7957], ["Zr", 0.0201, 0.5798, 0.7417], ["O", 0.6414, 0.8547, 0.5485], ["O", 0.4883, 0.3664, 0.7847], ["O", 0.1584, 0.7689, 0.7155], ["Zr", 0.5404, 0.8389, 0.7517], ["Zr", 0.1944, 0.9602, 0.3884], ["O", 0.3199, 0.6257, 0.6168], ["O", 0.0409, 0.5265, 0.6531], ["O", 0.4099, 0.6849, 0.5019], ["Zr", 0.6928, 0.4104, 0.7907], ["Zr", 0.2974, 0.1925, 0.7632], ["O", 0.5107, 0.9429, 0.8119], ["Zr", 0.3676, 0.5047, 0.4502], ["Zr", 0.5109, 0.6682, 0.5872], ["Zr", 0.8515, 0.3315, 0.641], ["O", 0.7112, 0.6973, 0.5932], ["Zr", 0.4793, 0.5029, 0.7316], ["Zr", 0.1886, 0.4573, 0.5728], ["O", 0.9503, 0.7582, 0.5378], ["O", 0.0062, 0.9622, 0.6234], ["O", 0.3084, 0.9454, 0.4625], ["Zr", 0.3486, 0.0225, 0.5447], ["Zr", 0.7918, 0.1793, 0.7607], ["O", 0.9645, 0.4873, 0.3761], ["O", 0.0699, 0.9626, 0.4484], ["O", 0.2897, 0.0427, 0.7116], ["O", 0.0019, 0.1007, 0.5332], ["H", 0.9567, 0.2549, 0.2086], ["H", 0.6108, 0.7523, 0.2476], ["H", 0.1344, 0.7231, 0.2735], ["H", 0.0198, 0.8259, 0.304], ["H", 0.3748, 0.4412, 0.8768], ["H", 0.6659, 0.5143, 0.8872], ["H", 0.7973, 0.2116, 0.8751], ["H", 0.1807, 0.1361, 0.8658]]}, "definitions": "The barrier for holes is the channel's valence edge less the insulator's, and that for electrons is the insulator's conduction edge less the channel's. By our own rule, the glass's valence edge passes over one filled level for every 20 anions, which in oxides usually puts it 0.2 to 0.7 eV under the highest, and with nitrogen can put it further. Its conduction edge passes over up to as many empty levels that are spread over fewer than ten atoms.", "run_times": ["r²SCAN and HSE06 on the channel in our DFT code, 2 runs (3 to 12 atoms): 10 to 58 s each on 16 vCPUs (AMD EPYC).", "melt, quench and vibrations of the glass with PET-MAD, 6 runs (99 atoms): 888 to 1,535 s each on 4 vCPUs (AMD EPYC, Intel Xeon).", "r²SCAN relaxation of the glass in our DFT code, 6 runs (99 atoms): 70 to 394 s each on 16 vCPUs (AMD EPYC, Intel Xeon).", "levels of the glass in our DFT code, once with HSE06 and twice with dielectric-dependent PBE0, 6 runs (99 atoms): 195 to 486 s each on 16 vCPUs (AMD EPYC, Intel Xeon).", "melt and quench of the film with PET-MAD, 16 runs (129 atoms): 1,413 to 2,103 s each on 4 vCPUs (AMD EPYC).", "relaxation of the sheet on the film with PET-MAD and D3, 16 runs (165 atoms): 474 to 759 s each on 4 vCPUs (AMD EPYC).", "r²SCAN+rVV10 relaxation of the stack in our DFT code, 16 runs (165 atoms): 70 to 221 s each on 16 vCPUs (AMD EPYC)."]}